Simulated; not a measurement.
{"formula": "TiPo", "space_group": "P6_3/mmc", "property": "plasma frequency and Fermi velocity", "method": {"name": "r²SCAN", "program": "The DFT code and BoltzTraP2 26.3.1", "known_error": "In our tests on 28 metals, its plasma frequencies missed the measured ones by 13% in the median and were mostly too high, most of all in the magnets Fe and FeSn, at 1.7 and 2.6 times the measured."}, "notes": ["BoltzTraP2 interpolated the bands from 2950 irreducible k-points. The sums over the Fermi surface are at 300 K, without spin–orbit coupling, averaged over magnetic domains. The plasma frequency is Drude's, unscreened. All electrons are taken to have one mean free path λ, which isn't calculated. Correlations that make electrons heavier are left out.", "These are the figures of the magnetic order that is given, and can change much with that order.", "The remaining notes are on the crystal's structure and ground state.", "A real form can lie above another if it is made at high pressure or temperature. DFT can also misrank two forms, as r²SCAN puts rutile above anatase, and hcp Co above bcc.", "Nearly all the compounds of Po from which the hull is built are copies of like elements' compounds, so a missing competing phase is likelier than usual.", "A non-collinear magnetic order, of which none was calculated, may be lower.", "r²SCAN can give a metal moments that are too large, or that the real one lacks, and can choose the wrong order."], "caution": "The crystal's structure or ground state is in some doubt; see the notes after the results.", "structure": {"cell": {"a": 4.161, "c": 6.986}, "sites": [["Ti", "2a", 0, 0, 0], ["Po", "2c", "1/3", "2/3", 0.25]], "relaxed_in": "r²SCAN", "starting_structure": "a measured one from the Crystallography Open Database"}, "values": {"plasma_frequency_eV": 1.55, "rms_fermi_velocity_1e5_m_per_s": 1.77, "resistivity_times_mean_free_path_1e-16_ohm_m2": 45.9, "lowest_plasma_frequency_eV": 1.51, "highest_plasma_frequency_eV": 1.64, "resistivity_times_mean_free_path_along_best_axis_1e-16_ohm_m2": 35.9, "resistivity_times_mean_free_path_along_worst_axis_1e-16_ohm_m2": 53.3}, "ground_state": {"method": "r²SCAN", "program": "dft", "energy_above_hull_meV_per_atom": 142, "magnetic_order": "antiferromagnetic"}, "notes_on_the_results": {"notes": ["The plasma frequency is 1.51 eV in the ab plane and 1.64 along c, with a root mean square of 1.55. On their own k-mesh, these sums have 0.77 states per eV and atom at the Fermi level.", "The resistivity times λ is 53.3 × 10⁻¹⁶ Ω m² in the ab plane and 35.9 along c, with a harmonic mean of 45.9.", "The remaining notes are on the crystal's structure and ground state.", "Its volume ends 16% larger and its cell's c ends 6% longer than in the measured structure from which it began, which is beyond the usual error.", "One compound that might be among its lowest competing phases, Ti₁₃Po₂₄ (structure by analogy, space group P-1, with 37 atoms in its primitive cell), went uncalculated, so the energy above the hull may be too low.", "Another structure of this formula, one built by analogy with a form of TiTe, in space group P4/nmm, lies 102 meV per atom below the crystal.", "In its magnetic order, a distortion strains the crystal by up to 1.8% and shifts atoms by up to 0.02 Å, which is averaged out in the structure that is given.", "Spin–orbit coupling takes the ground state's density of states at the Fermi level from 0.69 to 0.49 per eV per atom. So large a change may come from a sharp peak, and is then unreliable."]}, "run_times": {"this_property": ["r²SCAN single point with band energies, 12 runs (8 atoms, 450 k-points, spin-polarised): from 27 s (bands at 72 k-points) to 1.9 min (bands at 983 k-points) on 16 vCPUs (AMD EPYC), summing to 13 min.", "BoltzTraP2, band interpolation and Boltzmann transport, 5 runs (8 atoms, 12 bands): from 5 s (72 irreducible k-points) to 78 s (2,950 irreducible k-points) on 4 vCPUs (AMD EPYC), summing to 1.8 min.", "Together these used 3.7 vCPU-hours."]}}